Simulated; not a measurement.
{"material": "amorphous Al₀.₈Ge₀.₂O₁.₆ on GaN", "family": "amorphous insulators on GaN and silicon carbide", "design": {"channel": "GaN", "host": "Al", "guest": "Ge", "share": 0.2, "nitrogen": 0}, "what": "one periodic stack of amorphous Al₀.₈Ge₀.₂O₁.₆ and GaN(0001), with two interfaces", "formula": "Al40Ga120Ge10H18N120O89", "method": "Quenched from the melt with the learned potential PET-MAD, and partly relaxed in r²SCAN with the channel's inner planes held. The barriers use this stack's line-up, HSE06 edges for the channel, and dielectric-dependent PBE0 edges for the vibrating glass. The channel is two mirrored halves, whose backs are capped with hydrogen and face each other across a gap.", "check_against_measurements": {"summary": "Barriers for holes were compared with 18 photoemission values from three groups, mostly of simple oxides on GaN. A change of insulator within one group's values was 0.63 eV off, against 1.03 eV for predicting no change, but among the metal oxides alone it was hardly better than predicting no change. Barriers for electrons failed the same check (1.6 eV off, no better than no change), and oxynitrides, the interface's own dipole and the other properties are unchecked.", "properties": {"barrier for holes": {"bar": "missed, with an error in a change of 0.63 eV, where 0.5 was allowed and predicting no change gives 1.03", "least_change_taken_as_resolved": "0.65 eV"}}, "failed": {"barrier for electrons": "an error in a change of 1.63 eV, against a bar of 0.50 and 1.60 for predicting no change"}}, "known_limit": "Against 12 measured cases on GaN and SiC, ten of this method's conduction edges were within about 0.8 eV, as often high as low. MgO's was about 3 eV too low, and that of an oxide of Al and Ti 1.5 eV too high. So a change in the barrier for electrons between insulators was no better than predicting none.", "caveats": ["By our own rule, a cell is partly crystallised if its cations' strongest Bragg peak is over half a perfect crystal's. Glassy ones have 0.15 to 0.4 of it, and some lie between.", "The hybrid's gaps of these glasses can miss those of real films by about 2 eV either way. Silica's is 9.9 eV against a measured 8.9 (Afanas'ev and Stesmans, 2000), and MgO's barriers on GaN are 2.3 eV for holes and 0.1 for electrons, against a measured 1.2 and 2.8 (Supardan and colleagues, 2019)."], "against_photoemission": "This very pair wasn't compared. In the check's Al₂O₃ on GaN, the insulator's conduction edge over the channel's valence edge is 0.13 eV above the median of 3 series of measurements (whose values span 0.8 eV), and the barrier for holes is within 0.1 eV of the median of 2 series of measurements (whose values span 0.8 eV). This design may miss by another amount.", "quench_ps": 14.1, "partly_crystallised": false, "strongest_bragg_peak_of_the_cations": 0.158, "barriers_ev": {"electrons": 2.518, "holes": 1.125}, "r2scan_gap_at_one_k_point_ev": 1.736, "largest_force_left_ev_angstrom": 0.026, "structure_from_learned_potential": {"lattice_angstrom": [[9.567, 5.524, 0.0], [-9.567, 5.524, 0.0], [0.0, 0.0, 47.525]], "sites_fractional": [["Ga", 0.0016, 0.505, 0.5915], ["Ga", 0.1653, 0.8363, 0.5876], ["Ga", 0.003, 0.0055, 0.5903], ["Ga", 0.1682, 0.3388, 0.591], ["Ga", 0.3368, 0.6729, 0.5887], ["Ga", 0.3358, 0.1684, 0.59], ["Ga", 0.4936, 0.5015, 0.589], ["Ga", 0.6658, 0.8368, 0.5897], ["Ga", 0.4967, 0.0018, 0.5894], ["Ga", 0.6634, 0.3383, 0.5871], ["Ga", 0.8365, 0.6781, 0.5879], ["Ga", 0.8346, 0.1626, 0.5926], ["N", 0.1669, 0.6681, 0.5768], ["N", 0.3337, 0.004, 0.5755], ["N", 0.1701, 0.1733, 0.5778], ["N", 0.3288, 0.5023, 0.5759], ["N", 0.5013, 0.8385, 0.5755], ["N", 0.4967, 0.3361, 0.5752], ["N", 0.6629, 0.6676, 0.5771], ["N", 0.8348, 0.0003, 0.5763], ["N", 0.6692, 0.1699, 0.5787], ["N", 0.8348, 0.5053, 0.5766], ["N", 0.0012, 0.8414, 0.575], ["N", 0.9982, 0.3349, 0.5786], ["Ga", 0.1665, 0.6662, 0.5356], ["Ga", 0.3338, 0.001, 0.5351], ["Ga", 0.1673, 0.1676, 0.5361], ["Ga", 0.3322, 0.4997, 0.5352], ["Ga", 0.5003, 0.8339, 0.5352], ["Ga", 0.4989, 0.3334, 0.5349], ["Ga", 0.6659, 0.6668, 0.5356], ["Ga", 0.8337, 0.0, 0.5357], ["Ga", 0.6676, 0.1664, 0.5362], ["Ga", 0.8344, 0.501, 0.5355], ["Ga", 0.0003, 0.835, 0.5347], ["Ga", 0.9996, 0.3334, 0.5367], ["N", 0.0, 0.5, 0.5223], ["N", 0.1667, 0.8333, 0.5223], ["N", 0.0, 0.0, 0.5223], ["N", 0.1667, 0.3333, 0.5223], ["N", 0.3333, 0.6667, 0.5223], ["N", 0.3333, 0.1667, 0.5223], ["N", 0.5, 0.5, 0.5223], ["N", 0.6667, 0.8333, 0.5223], ["N", 0.5, 0.0, 0.5223], ["N", 0.6667, 0.3333, 0.5223], ["N", 0.8333, 0.6667, 0.5223], ["N", 0.8333, 0.1667, 0.5223], ["Ga", 0.0, 0.5, 0.4811], ["Ga", 0.1667, 0.8333, 0.4811], ["Ga", 0.0, 0.0, 0.4811], ["Ga", 0.1667, 0.3333, 0.4811], ["Ga", 0.3333, 0.6667, 0.4811], ["Ga", 0.3333, 0.1667, 0.4811], ["Ga", 0.5, 0.5, 0.4811], ["Ga", 0.6667, 0.8333, 0.4811], ["Ga", 0.5, 0.0, 0.4811], ["Ga", 0.6667, 0.3333, 0.4811], ["Ga", 0.8333, 0.6667, 0.4811], ["Ga", 0.8333, 0.1667, 0.4811], ["N", 0.1667, 0.6667, 0.4676], ["N", 0.3333, 1.0, 0.4676], ["N", 0.1667, 0.1667, 0.4676], ["N", 0.3333, 0.5, 0.4676], ["N", 0.5, 0.8333, 0.4676], ["N", 0.5, 0.3333, 0.4676], ["N", 0.6667, 0.6667, 0.4676], ["N", 0.8333, 1.0, 0.4676], ["N", 0.6667, 0.1667, 0.4676], ["N", 0.8333, 0.5, 0.4676], ["N", 0.0, 0.8333, 0.4676], ["N", 1.0, 0.3333, 0.4676], ["Ga", 0.1667, 0.6667, 0.4264], ["Ga", 0.3333, 1.0, 0.4264], ["Ga", 0.1667, 0.1667, 0.4264], ["Ga", 0.3333, 0.5, 0.4264], ["Ga", 0.5, 0.8333, 0.4264], ["Ga", 0.5, 0.3333, 0.4264], ["Ga", 0.6667, 0.6667, 0.4264], ["Ga", 0.8333, 1.0, 0.4264], ["Ga", 0.6667, 0.1667, 0.4264], ["Ga", 0.8333, 0.5, 0.4264], ["Ga", 0.0, 0.8333, 0.4264], ["Ga", 1.0, 0.3333, 0.4264], ["N", 0.0, 0.5, 0.413], ["N", 0.1667, 0.8333, 0.413], ["N", 0.0, 0.0, 0.413], ["N", 0.1667, 0.3333, 0.413], ["N", 0.3333, 0.6667, 0.413], ["N", 0.3333, 0.1667, 0.413], ["N", 0.5, 0.5, 0.413], ["N", 0.6667, 0.8333, 0.413], ["N", 0.5, 0.0, 0.413], ["N", 0.6667, 0.3333, 0.413], ["N", 0.8333, 0.6667, 0.413], ["N", 0.8333, 0.1667, 0.413], ["Ga", 0.0, 0.5, 0.3718], ["Ga", 0.1667, 0.8333, 0.3718], ["Ga", 0.0, 0.0, 0.3718], ["Ga", 0.1667, 0.3333, 0.3718], ["Ga", 0.3333, 0.6667, 0.3718], ["Ga", 0.3333, 0.1667, 0.3718], ["Ga", 0.5, 0.5, 0.3718], ["Ga", 0.6667, 0.8333, 0.3718], ["Ga", 0.5, 0.0, 0.3718], ["Ga", 0.6667, 0.3333, 0.3718], ["Ga", 0.8333, 0.6667, 0.3718], ["Ga", 0.8333, 0.1667, 0.3718], ["N", 0.1667, 0.6667, 0.3583], ["N", 0.3333, 1.0, 0.3583], ["N", 0.1667, 0.1667, 0.3583], ["N", 0.3333, 0.5, 0.3583], ["N", 0.5, 0.8333, 0.3583], ["N", 0.5, 0.3333, 0.3583], ["N", 0.6667, 0.6667, 0.3583], ["N", 0.8333, 1.0, 0.3583], ["N", 0.6667, 0.1667, 0.3583], ["N", 0.8333, 0.5, 0.3583], ["N", 0.0, 0.8333, 0.3583], ["N", 1.0, 0.3333, 0.3583], ["H", 0.3333, 1.0, 0.3369], ["H", 0.1667, 0.1667, 0.3369], ["H", 0.3333, 0.5, 0.3369], ["H", 0.5, 0.8333, 0.3369], ["H", 0.6667, 0.6667, 0.3369], ["H", 0.6667, 0.1667, 0.3369], ["H", 0.8333, 0.5, 0.3369], ["H", 0.0, 0.8333, 0.3369], ["H", 1.0, 0.3333, 0.3369], ["Ga", 0.9999, 0.4927, 0.0015], ["Ga", 0.1635, 0.8225, 0.9998], ["Ga", 0.0047, 0.9932, 0.0001], ["Ga", 0.1722, 0.3317, 0.0012], ["Ga", 0.332, 0.6647, 0.001], ["Ga", 0.339, 0.1576, 0.9993], ["Ga", 0.5014, 0.4984, 0.0018], ["Ga", 0.6699, 0.8288, 0.9988], ["Ga", 0.5081, 0.9973, 0.9986], ["Ga", 0.6702, 0.3317, 0.9988], ["Ga", 0.8346, 0.6649, 0.0025], ["Ga", 0.8386, 0.1646, 0.9996], ["N", 0.1656, 0.6597, 0.0144], ["N", 0.3347, 0.987, 0.0131], ["N", 0.1732, 0.1644, 0.0124], ["N", 0.3354, 0.4988, 0.0142], ["N", 0.5036, 0.8302, 0.0124], ["N", 0.5023, 0.3316, 0.013], ["N", 0.6667, 0.6644, 0.0142], ["N", 0.836, 0.9955, 0.0126], ["N", 0.6711, 0.1648, 0.0132], ["N", 0.8337, 0.4966, 0.0135], ["N", 0.0024, 0.8278, 0.0151], ["N", 0.0036, 0.3272, 0.0142], ["Ga", 0.1665, 0.6664, 0.055], ["Ga", 0.3334, 0.9976, 0.0542], ["Ga", 0.1678, 0.1661, 0.0542], ["Ga", 0.3335, 0.5, 0.0551], ["Ga", 0.5009, 0.8337, 0.0542], ["Ga", 0.5004, 0.3327, 0.0543], ["Ga", 0.6667, 0.6671, 0.0551], ["Ga", 0.8337, 0.9994, 0.0541], ["Ga", 0.6672, 0.1664, 0.0543], ["Ga", 0.833, 0.4991, 0.0547], ["Ga", 0.0009, 0.833, 0.0553], ["Ga", 0.0002, 0.3322, 0.055], ["N", 0.0, 0.5, 0.0681], ["N", 0.1667, 0.8333, 0.0681], ["N", 0.0, 0.0, 0.0681], ["N", 0.1667, 0.3333, 0.0681], ["N", 0.3333, 0.6667, 0.0681], ["N", 0.3333, 0.1667, 0.0681], ["N", 0.5, 0.5, 0.0681], ["N", 0.6667, 0.8333, 0.0681], ["N", 0.5, 0.0, 0.0681], ["N", 0.6667, 0.3333, 0.0681], ["N", 0.8333, 0.6667, 0.0681], ["N", 0.8333, 0.1667, 0.0681], ["Ga", 0.0, 0.5, 0.1093], ["Ga", 0.1667, 0.8333, 0.1093], ["Ga", 0.0, 0.0, 0.1093], ["Ga", 0.1667, 0.3333, 0.1093], ["Ga", 0.3333, 0.6667, 0.1093], ["Ga", 0.3333, 0.1667, 0.1093], ["Ga", 0.5, 0.5, 0.1093], ["Ga", 0.6667, 0.8333, 0.1093], ["Ga", 0.5, 0.0, 0.1093], ["Ga", 0.6667, 0.3333, 0.1093], ["Ga", 0.8333, 0.6667, 0.1093], ["Ga", 0.8333, 0.1667, 0.1093], ["N", 0.1667, 0.6667, 0.1228], ["N", 0.3333, 1.0, 0.1228], ["N", 0.1667, 0.1667, 0.1228], ["N", 0.3333, 0.5, 0.1228], ["N", 0.5, 0.8333, 0.1228], ["N", 0.5, 0.3333, 0.1228], ["N", 0.6667, 0.6667, 0.1228], ["N", 0.8333, 1.0, 0.1228], ["N", 0.6667, 0.1667, 0.1228], ["N", 0.8333, 0.5, 0.1228], ["N", 0.0, 0.8333, 0.1228], ["N", 1.0, 0.3333, 0.1228], ["Ga", 0.1667, 0.6667, 0.1639], ["Ga", 0.3333, 1.0, 0.1639], ["Ga", 0.1667, 0.1667, 0.1639], ["Ga", 0.3333, 0.5, 0.1639], ["Ga", 0.5, 0.8333, 0.1639], ["Ga", 0.5, 0.3333, 0.1639], ["Ga", 0.6667, 0.6667, 0.1639], ["Ga", 0.8333, 1.0, 0.1639], ["Ga", 0.6667, 0.1667, 0.1639], ["Ga", 0.8333, 0.5, 0.1639], ["Ga", 0.0, 0.8333, 0.1639], ["Ga", 1.0, 0.3333, 0.1639], ["N", 0.0, 0.5, 0.1774], ["N", 0.1667, 0.8333, 0.1774], ["N", 0.0, 0.0, 0.1774], ["N", 0.1667, 0.3333, 0.1774], ["N", 0.3333, 0.6667, 0.1774], ["N", 0.3333, 0.1667, 0.1774], ["N", 0.5, 0.5, 0.1774], ["N", 0.6667, 0.8333, 0.1774], ["N", 0.5, 0.0, 0.1774], ["N", 0.6667, 0.3333, 0.1774], ["N", 0.8333, 0.6667, 0.1774], ["N", 0.8333, 0.1667, 0.1774], ["Ga", 0.0, 0.5, 0.2186], ["Ga", 0.1667, 0.8333, 0.2186], ["Ga", 0.0, 0.0, 0.2186], ["Ga", 0.1667, 0.3333, 0.2186], ["Ga", 0.3333, 0.6667, 0.2186], ["Ga", 0.3333, 0.1667, 0.2186], ["Ga", 0.5, 0.5, 0.2186], ["Ga", 0.6667, 0.8333, 0.2186], ["Ga", 0.5, 0.0, 0.2186], ["Ga", 0.6667, 0.3333, 0.2186], ["Ga", 0.8333, 0.6667, 0.2186], ["Ga", 0.8333, 0.1667, 0.2186], ["N", 0.1667, 0.6667, 0.2321], ["N", 0.3333, 1.0, 0.2321], ["N", 0.1667, 0.1667, 0.2321], ["N", 0.3333, 0.5, 0.2321], ["N", 0.5, 0.8333, 0.2321], ["N", 0.5, 0.3333, 0.2321], ["N", 0.6667, 0.6667, 0.2321], ["N", 0.8333, 1.0, 0.2321], ["N", 0.6667, 0.1667, 0.2321], ["N", 0.8333, 0.5, 0.2321], ["N", 0.0, 0.8333, 0.2321], ["N", 1.0, 0.3333, 0.2321], ["H", 0.3333, 1.0, 0.2535], ["H", 0.1667, 0.1667, 0.2535], ["H", 0.3333, 0.5, 0.2535], ["H", 0.5, 0.8333, 0.2535], ["H", 0.6667, 0.6667, 0.2535], ["H", 0.6667, 0.1667, 0.2535], ["H", 0.8333, 0.5, 0.2535], ["H", 0.0, 0.8333, 0.2535], ["H", 1.0, 0.3333, 0.2535], ["Ge", 0.9883, 0.8104, 0.9457], ["Al", 0.6402, 0.9453, 0.7094], ["O", 0.5648, 0.966, 0.7975], ["Ge", 0.4887, 0.346, 0.6421], ["O", 0.2788, 0.8974, 0.7177], ["O", 0.3547, 0.8267, 0.6685], ["Al", 0.8482, 0.8179, 0.7053], ["Al", 0.1436, 0.8753, 0.6972], ["O", 0.7541, 0.7804, 0.8734], ["O", 0.6775, 0.8304, 0.9584], ["O", 0.4236, 0.1205, 0.8109], ["O", 0.473, 0.8137, 0.7196], ["O", 0.1721, 0.5511, 0.6707], ["Ge", 0.3721, 0.7313, 0.7495], ["Al", 0.8956, 0.638, 0.8398], ["O", 0.3144, 0.6541, 0.962], ["Al", 0.8211, 0.526, 0.6367], ["Ge", 0.3399, 0.5242, 0.9478], ["O", 0.8663, 0.1614, 0.9603], ["O", 0.493, 0.1434, 0.9123], ["O", 0.5228, 0.5401, 0.7275], ["Al", 0.8154, 0.9607, 0.8759], ["Al", 0.9097, 0.1323, 0.7156], ["O", 0.248, 0.2371, 0.8007], ["O", 0.108, 0.7576, 0.9624], ["O", 0.0366, 0.734, 0.6731], ["O", 0.0039, 0.0341, 0.8741], ["O", 0.9901, 0.4577, 0.9637], ["O", 0.0016, 0.7807, 0.8643], ["O", 0.5973, 0.2966, 0.864], ["O", 0.0167, 0.3214, 0.7249], ["O", 0.6676, 0.1798, 0.8276], ["O", 0.8655, 0.6961, 0.6266], ["O", 0.0229, 0.0211, 0.6298], ["Al", 0.0474, 0.3566, 0.887], ["O", 0.2404, 0.6078, 0.7266], ["Al", 0.0278, 0.18, 0.6459], ["O", 0.4689, 0.7018, 0.7732], ["O", 0.7762, 0.6405, 0.7156], ["O", 0.6831, 0.5867, 0.9132], ["Al", 0.8594, 0.7097, 0.8924], ["O", 0.7636, 0.0062, 0.8459], ["Al", 0.4984, 0.8434, 0.6451], ["O", 0.975, 0.517, 0.6297], ["Ge", 0.3604, 0.3864, 0.7837], ["O", 0.9709, 0.6732, 0.9198], ["O", 0.2603, 0.4119, 0.7587], ["Ge", 0.3672, 0.4521, 0.8838], ["Al", 0.2517, 0.085, 0.8019], ["O", 0.1893, 0.3648, 0.9608], ["O", 0.8637, 0.8541, 0.6684], ["O", 0.7297, 0.125, 0.721], ["O", 0.4637, 0.9708, 0.6275], ["O", 0.82, 0.6867, 0.9639], ["Al", 0.6135, 0.4492, 0.8835], ["O", 0.2762, 0.8, 0.7679], ["O", 0.7804, 0.5655, 0.7702], ["Al", 0.4346, 0.4661, 0.6963], ["Al", 0.0584, 0.4887, 0.735], ["Al", 0.7676, 0.3266, 0.8501], ["O", 0.9208, 0.8654, 0.9173], ["O", 0.2438, 0.6392, 0.8128], ["Al", 0.6468, 0.6899, 0.8451], ["O", 0.5011, 0.5395, 0.9622], ["O", 0.9028, 0.3316, 0.8692], ["Al", 0.0318, 0.0634, 0.9112], ["Al", 0.6627, 0.2169, 0.7405], ["O", 0.387, 0.5621, 0.913], ["Al", 0.844, 0.4541, 0.7864], ["Al", 0.3216, 0.6857, 0.6918], ["Al", 0.0164, 0.8582, 0.6475], ["O", 0.67, 0.3182, 0.9604], ["O", 0.1602, 0.8576, 0.625], ["O", 0.5006, 0.092, 0.7553], ["Al", 0.3088, 0.9422, 0.6477], ["O", 0.5244, 0.5306, 0.8633], ["Al", 0.0509, 0.5931, 0.9378], ["O", 0.3806, 0.1276, 0.9642], ["Al", 0.0168, 0.3232, 0.9436], ["Al", 0.4674, 0.1229, 0.8486], ["Al", 0.869, 0.7321, 0.7903], ["Al", 0.3236, 0.9675, 0.7503], ["Al", 0.171, 0.3046, 0.7305], ["O", 0.2636, 0.3353, 0.7], ["O", 0.6805, 0.3765, 0.7262], ["O", 0.1622, 0.3445, 0.6323], ["O", 0.4775, 0.9708, 0.8556], ["Ge", 0.6324, 0.4975, 0.7456], ["O", 0.0784, 0.473, 0.9172], ["O", 0.6553, 0.3939, 0.6249], ["O", 0.7323, 0.28, 0.7745], ["O", 0.3673, 0.671, 0.6268], ["O", 0.843, 0.4631, 0.8235], ["Ge", 0.4085, 0.6616, 0.8088], ["O", 0.5408, 0.7622, 0.8331], ["O", 0.0184, 0.5205, 0.7698], ["Al", 0.0466, 0.98, 0.7505], ["O", 0.9054, 0.869, 0.7699], ["O", 0.7733, 0.9999, 0.9092], ["Ge", 0.5336, 0.1617, 0.9471], ["O", 0.7897, 0.5503, 0.8704], ["O", 0.003, 0.6989, 0.8043], ["O", 0.382, 0.177, 0.6285], ["O", 0.0361, 0.9706, 0.9637], ["O", 0.6337, 0.9338, 0.6728], ["O", 0.2029, 0.9887, 0.6686], ["O", 0.0467, 0.1267, 0.7368], ["O", 0.1917, 0.0824, 0.9175], ["Al", 0.8117, 0.5122, 0.7047], ["O", 0.507, 0.379, 0.7703], ["Ge", 0.607, 0.9788, 0.8336], ["Al", 0.1371, 0.6726, 0.7914], ["O", 0.7877, 0.9315, 0.7178], ["O", 0.6552, 0.8538, 0.6278], ["Al", 0.0203, 0.564, 0.67], ["O", 0.0218, 0.8892, 0.7182], ["O", 0.5746, 0.0245, 0.9587], ["O", 0.4134, 0.5978, 0.6775], ["O", 0.2077, 0.4017, 0.8696], ["O", 0.3012, 0.0811, 0.8659], ["O", 0.4257, 0.3406, 0.8978], ["Al", 0.7896, 0.9629, 0.6545], ["Al", 0.3457, 0.1522, 0.9005], ["Al", 0.5765, 0.1317, 0.7935], ["O", 0.9811, 0.5421, 0.7103], ["O", 0.8617, 0.1313, 0.6298], ["O", 0.4406, 0.4629, 0.6269], ["O", 0.1179, 0.9673, 0.8216], ["O", 0.8233, 0.4723, 0.6703], ["O", 0.7713, 0.6833, 0.8219], ["Al", 0.7223, 0.0017, 0.943], ["O", 0.2127, 0.0196, 0.7654], ["O", 0.5222, 0.3953, 0.6765], ["Al", 0.1081, 0.9664, 0.8573], ["Al", 0.6696, 0.6642, 0.9441], ["Al", 0.2892, 0.5164, 0.6483], ["O", 0.031, 0.2283, 0.9141], ["O", 0.4234, 0.5122, 0.8107], ["O", 0.9391, 0.1227, 0.6782]]}, "structure_after_r2scan": {"lattice_angstrom": [[9.567, 5.524, 0.0], [-9.567, 5.524, 0.0], [0.0, 0.0, 47.525]], "sites_fractional": [["Ga", 0.9995, 0.5053, 0.5922], ["Ga", 0.1643, 0.8368, 0.5881], ["Ga", 0.0028, 0.0067, 0.5908], ["Ga", 0.1681, 0.3402, 0.5915], ["Ga", 0.3359, 0.6727, 0.5893], ["Ga", 0.3353, 0.1691, 0.5904], ["Ga", 0.4936, 0.5018, 0.5893], ["Ga", 0.665, 0.838, 0.5903], ["Ga", 0.4949, 0.0016, 0.59], ["Ga", 0.6625, 0.3387, 0.5877], ["Ga", 0.8358, 0.6786, 0.5884], ["Ga", 0.8341, 0.1637, 0.5927], ["N", 0.1657, 0.6684, 0.5772], ["N", 0.3326, 0.0044, 0.5756], ["N", 0.1699, 0.1745, 0.578], ["N", 0.3287, 0.503, 0.5761], ["N", 0.5001, 0.8386, 0.5759], ["N", 0.4965, 0.3365, 0.5753], ["N", 0.6626, 0.6689, 0.5773], ["N", 0.8344, 0.001, 0.5765], ["N", 0.6679, 0.1701, 0.579], ["N", 0.8337, 0.5058, 0.5767], ["N", 0.0005, 0.8421, 0.5753], ["N", 0.9982, 0.3361, 0.5788], ["Ga", 0.1663, 0.6662, 0.536], ["Ga", 0.3337, 0.001, 0.5353], ["Ga", 0.1673, 0.1679, 0.5363], ["Ga", 0.3321, 0.4998, 0.5355], ["Ga", 0.5001, 0.8339, 0.5355], ["Ga", 0.4989, 0.3334, 0.535], ["Ga", 0.6658, 0.6671, 0.5359], ["Ga", 0.8337, 1.0, 0.536], ["Ga", 0.6673, 0.1664, 0.5365], ["Ga", 0.8343, 0.5011, 0.5357], ["Ga", 0.0001, 0.8351, 0.535], ["Ga", 0.9997, 0.3337, 0.5369], ["N", 0.0, 0.5, 0.5223], ["N", 0.1667, 0.8333, 0.5223], ["N", 0.0, 0.0, 0.5223], ["N", 0.1667, 0.3333, 0.5223], ["N", 0.3333, 0.6667, 0.5223], ["N", 0.3333, 0.1667, 0.5223], ["N", 0.5, 0.5, 0.5223], ["N", 0.6667, 0.8333, 0.5223], ["N", 0.5, 0.0, 0.5223], ["N", 0.6667, 0.3333, 0.5223], ["N", 0.8333, 0.6667, 0.5223], ["N", 0.8333, 0.1667, 0.5223], ["Ga", 0.0, 0.5, 0.4811], ["Ga", 0.1667, 0.8333, 0.4811], ["Ga", 0.0, 0.0, 0.4811], ["Ga", 0.1667, 0.3333, 0.4811], ["Ga", 0.3333, 0.6667, 0.4811], ["Ga", 0.3333, 0.1667, 0.4811], ["Ga", 0.5, 0.5, 0.4811], ["Ga", 0.6667, 0.8333, 0.4811], ["Ga", 0.5, 0.0, 0.4811], ["Ga", 0.6667, 0.3333, 0.4811], ["Ga", 0.8333, 0.6667, 0.4811], ["Ga", 0.8333, 0.1667, 0.4811], ["N", 0.1667, 0.6667, 0.4676], ["N", 0.3333, 1.0, 0.4676], ["N", 0.1667, 0.1667, 0.4676], ["N", 0.3333, 0.5, 0.4676], ["N", 0.5, 0.8333, 0.4676], ["N", 0.5, 0.3333, 0.4676], ["N", 0.6667, 0.6667, 0.4676], ["N", 0.8333, 1.0, 0.4676], ["N", 0.6667, 0.1667, 0.4676], ["N", 0.8333, 0.5, 0.4676], ["N", 0.0, 0.8333, 0.4676], ["N", 1.0, 0.3333, 0.4676], ["Ga", 0.1667, 0.6667, 0.4264], ["Ga", 0.3333, 1.0, 0.4264], ["Ga", 0.1667, 0.1667, 0.4264], ["Ga", 0.3333, 0.5, 0.4264], ["Ga", 0.5, 0.8333, 0.4264], ["Ga", 0.5, 0.3333, 0.4264], ["Ga", 0.6667, 0.6667, 0.4264], ["Ga", 0.8333, 1.0, 0.4264], ["Ga", 0.6667, 0.1667, 0.4264], ["Ga", 0.8333, 0.5, 0.4264], ["Ga", 0.0, 0.8333, 0.4264], ["Ga", 1.0, 0.3333, 0.4264], ["N", 0.0, 0.5, 0.413], ["N", 0.1667, 0.8333, 0.413], ["N", 0.0, 0.0, 0.413], ["N", 0.1667, 0.3333, 0.413], ["N", 0.3333, 0.6667, 0.413], ["N", 0.3333, 0.1667, 0.413], ["N", 0.5, 0.5, 0.413], ["N", 0.6667, 0.8333, 0.413], ["N", 0.5, 0.0, 0.413], ["N", 0.6667, 0.3333, 0.413], ["N", 0.8333, 0.6667, 0.413], ["N", 0.8333, 0.1667, 0.413], ["Ga", 0.0, 0.5, 0.3718], ["Ga", 0.1667, 0.8333, 0.3718], ["Ga", 0.0, 0.0, 0.3718], ["Ga", 0.1667, 0.3333, 0.3718], ["Ga", 0.3333, 0.6667, 0.3718], ["Ga", 0.3333, 0.1667, 0.3718], ["Ga", 0.5, 0.5, 0.3718], ["Ga", 0.6667, 0.8333, 0.3718], ["Ga", 0.5, 0.0, 0.3718], ["Ga", 0.6667, 0.3333, 0.3718], ["Ga", 0.8333, 0.6667, 0.3718], ["Ga", 0.8333, 0.1667, 0.3718], ["N", 0.1667, 0.6667, 0.3583], ["N", 0.3333, 1.0, 0.3583], ["N", 0.1667, 0.1667, 0.3583], ["N", 0.3333, 0.5, 0.3583], ["N", 0.5, 0.8333, 0.3583], ["N", 0.5, 0.3333, 0.3583], ["N", 0.6667, 0.6667, 0.3583], ["N", 0.8333, 1.0, 0.3583], ["N", 0.6667, 0.1667, 0.3583], ["N", 0.8333, 0.5, 0.3583], ["N", 0.0, 0.8333, 0.3583], ["N", 1.0, 0.3333, 0.3583], ["H", 0.3333, 1.0, 0.3369], ["H", 0.1667, 0.1667, 0.3369], ["H", 0.3333, 0.5, 0.3369], ["H", 0.5, 0.8333, 0.3369], ["H", 0.6667, 0.6667, 0.3369], ["H", 0.6667, 0.1667, 0.3369], ["H", 0.8333, 0.5, 0.3369], ["H", 0.0, 0.8333, 0.3369], ["H", 1.0, 0.3333, 0.3369], ["Ga", 0.9987, 0.4938, 0.0016], ["Ga", 0.1616, 0.8225, 0.9995], ["Ga", 0.003, 0.9935, 0.0004], ["Ga", 0.1705, 0.3325, 0.0012], ["Ga", 0.3316, 0.6658, 0.0012], ["Ga", 0.3367, 0.159, 0.9997], ["Ga", 0.5004, 0.4993, 0.0016], ["Ga", 0.6687, 0.83, 0.999], ["Ga", 0.5066, 0.9975, 0.9989], ["Ga", 0.6685, 0.3315, 0.9985], ["Ga", 0.833, 0.6654, 0.0024], ["Ga", 0.8368, 0.165, 0.9998], ["N", 0.1648, 0.6607, 0.0144], ["N", 0.3336, 0.9879, 0.0129], ["N", 0.1712, 0.1651, 0.0126], ["N", 0.3344, 0.4991, 0.0143], ["N", 0.503, 0.8314, 0.0127], ["N", 0.5016, 0.3326, 0.0131], ["N", 0.6654, 0.6654, 0.0143], ["N", 0.8349, 0.9963, 0.0129], ["N", 0.6697, 0.1653, 0.0133], ["N", 0.832, 0.4968, 0.0134], ["N", 0.0015, 0.828, 0.0152], ["N", 0.0022, 0.3279, 0.0142], ["Ga", 0.1663, 0.6666, 0.0549], ["Ga", 0.3333, 0.9975, 0.054], ["Ga", 0.1676, 0.1665, 0.0542], ["Ga", 0.3334, 0.5, 0.0551], ["Ga", 0.5009, 0.8339, 0.0542], ["Ga", 0.5005, 0.3332, 0.0542], ["Ga", 0.6664, 0.6672, 0.0551], ["Ga", 0.8334, 0.9995, 0.0541], ["Ga", 0.667, 0.1666, 0.0542], ["Ga", 0.8325, 0.4991, 0.0546], ["Ga", 0.0008, 0.8329, 0.0552], ["Ga", 0.0, 0.3322, 0.0549], ["N", 0.0, 0.5, 0.0681], ["N", 0.1667, 0.8333, 0.0681], ["N", 0.0, 0.0, 0.0681], ["N", 0.1667, 0.3333, 0.0681], ["N", 0.3333, 0.6667, 0.0681], ["N", 0.3333, 0.1667, 0.0681], ["N", 0.5, 0.5, 0.0681], ["N", 0.6667, 0.8333, 0.0681], ["N", 0.5, 0.0, 0.0681], ["N", 0.6667, 0.3333, 0.0681], ["N", 0.8333, 0.6667, 0.0681], ["N", 0.8333, 0.1667, 0.0681], ["Ga", 0.0, 0.5, 0.1093], ["Ga", 0.1667, 0.8333, 0.1093], ["Ga", 0.0, 0.0, 0.1093], ["Ga", 0.1667, 0.3333, 0.1093], ["Ga", 0.3333, 0.6667, 0.1093], ["Ga", 0.3333, 0.1667, 0.1093], ["Ga", 0.5, 0.5, 0.1093], ["Ga", 0.6667, 0.8333, 0.1093], ["Ga", 0.5, 0.0, 0.1093], ["Ga", 0.6667, 0.3333, 0.1093], ["Ga", 0.8333, 0.6667, 0.1093], ["Ga", 0.8333, 0.1667, 0.1093], ["N", 0.1667, 0.6667, 0.1228], ["N", 0.3333, 1.0, 0.1228], ["N", 0.1667, 0.1667, 0.1228], ["N", 0.3333, 0.5, 0.1228], ["N", 0.5, 0.8333, 0.1228], ["N", 0.5, 0.3333, 0.1228], ["N", 0.6667, 0.6667, 0.1228], ["N", 0.8333, 1.0, 0.1228], ["N", 0.6667, 0.1667, 0.1228], ["N", 0.8333, 0.5, 0.1228], ["N", 0.0, 0.8333, 0.1228], ["N", 1.0, 0.3333, 0.1228], ["Ga", 0.1667, 0.6667, 0.1639], ["Ga", 0.3333, 1.0, 0.1639], ["Ga", 0.1667, 0.1667, 0.1639], ["Ga", 0.3333, 0.5, 0.1639], ["Ga", 0.5, 0.8333, 0.1639], ["Ga", 0.5, 0.3333, 0.1639], ["Ga", 0.6667, 0.6667, 0.1639], ["Ga", 0.8333, 1.0, 0.1639], ["Ga", 0.6667, 0.1667, 0.1639], ["Ga", 0.8333, 0.5, 0.1639], ["Ga", 0.0, 0.8333, 0.1639], ["Ga", 1.0, 0.3333, 0.1639], ["N", 0.0, 0.5, 0.1774], ["N", 0.1667, 0.8333, 0.1774], ["N", 0.0, 0.0, 0.1774], ["N", 0.1667, 0.3333, 0.1774], ["N", 0.3333, 0.6667, 0.1774], ["N", 0.3333, 0.1667, 0.1774], ["N", 0.5, 0.5, 0.1774], ["N", 0.6667, 0.8333, 0.1774], ["N", 0.5, 0.0, 0.1774], ["N", 0.6667, 0.3333, 0.1774], ["N", 0.8333, 0.6667, 0.1774], ["N", 0.8333, 0.1667, 0.1774], ["Ga", 0.0, 0.5, 0.2186], ["Ga", 0.1667, 0.8333, 0.2186], ["Ga", 0.0, 0.0, 0.2186], ["Ga", 0.1667, 0.3333, 0.2186], ["Ga", 0.3333, 0.6667, 0.2186], ["Ga", 0.3333, 0.1667, 0.2186], ["Ga", 0.5, 0.5, 0.2186], ["Ga", 0.6667, 0.8333, 0.2186], ["Ga", 0.5, 0.0, 0.2186], ["Ga", 0.6667, 0.3333, 0.2186], ["Ga", 0.8333, 0.6667, 0.2186], ["Ga", 0.8333, 0.1667, 0.2186], ["N", 0.1667, 0.6667, 0.2321], ["N", 0.3333, 1.0, 0.2321], ["N", 0.1667, 0.1667, 0.2321], ["N", 0.3333, 0.5, 0.2321], ["N", 0.5, 0.8333, 0.2321], ["N", 0.5, 0.3333, 0.2321], ["N", 0.6667, 0.6667, 0.2321], ["N", 0.8333, 1.0, 0.2321], ["N", 0.6667, 0.1667, 0.2321], ["N", 0.8333, 0.5, 0.2321], ["N", 0.0, 0.8333, 0.2321], ["N", 1.0, 0.3333, 0.2321], ["H", 0.3333, 1.0, 0.2535], ["H", 0.1667, 0.1667, 0.2535], ["H", 0.3333, 0.5, 0.2535], ["H", 0.5, 0.8333, 0.2535], ["H", 0.6667, 0.6667, 0.2535], ["H", 0.6667, 0.1667, 0.2535], ["H", 0.8333, 0.5, 0.2535], ["H", 0.0, 0.8333, 0.2535], ["H", 1.0, 0.3333, 0.2535], ["Ge", 0.9819, 0.8117, 0.9454], ["Al", 0.6317, 0.9442, 0.7102], ["O", 0.5526, 0.9664, 0.7982], ["Ge", 0.4851, 0.3463, 0.6425], ["O", 0.2707, 0.8988, 0.719], ["O", 0.3506, 0.8261, 0.6694], ["Al", 0.8414, 0.8189, 0.7052], ["Al", 0.1377, 0.8782, 0.698], ["O", 0.7389, 0.779, 0.8738], ["O", 0.6725, 0.8332, 0.9587], ["O", 0.4078, 0.1168, 0.8119], ["O", 0.4641, 0.8122, 0.7205], ["O", 0.1637, 0.5526, 0.6722], ["Ge", 0.36, 0.7357, 0.7506], ["Al", 0.8807, 0.6355, 0.8404], ["O", 0.3154, 0.6579, 0.9626], ["Al", 0.8173, 0.5261, 0.6376], ["Ge", 0.3366, 0.5263, 0.948], ["O", 0.8596, 0.1622, 0.9605], ["O", 0.4756, 0.135, 0.9127], ["O", 0.5104, 0.5309, 0.7291], ["Al", 0.8027, 0.9598, 0.8758], ["Al", 0.9006, 0.1331, 0.7161], ["O", 0.2317, 0.2348, 0.8036], ["O", 0.101, 0.7569, 0.9622], ["O", 0.0331, 0.7363, 0.6739], ["O", 0.99, 0.0307, 0.8746], ["O", 0.9833, 0.4583, 0.9639], ["O", 0.9859, 0.7779, 0.865], ["O", 0.5818, 0.2937, 0.8656], ["O", 0.0076, 0.3231, 0.7255], ["O", 0.6499, 0.1782, 0.8292], ["O", 0.8627, 0.6962, 0.6271], ["O", 0.0235, 0.0247, 0.6301], ["Al", 0.0336, 0.354, 0.8875], ["O", 0.2294, 0.6098, 0.7278], ["Al", 0.024, 0.1809, 0.6465], ["O", 0.4534, 0.7012, 0.7743], ["O", 0.7659, 0.6432, 0.7145], ["O", 0.671, 0.5849, 0.9137], ["Al", 0.8444, 0.7073, 0.8928], ["O", 0.7534, 0.0073, 0.8457], ["Al", 0.4935, 0.8431, 0.6459], ["O", 0.9686, 0.5137, 0.6304], ["Ge", 0.3428, 0.3825, 0.7861], ["O", 0.9609, 0.6731, 0.9197], ["O", 0.2459, 0.4091, 0.7605], ["Ge", 0.3519, 0.4485, 0.8842], ["Al", 0.2363, 0.0829, 0.8032], ["O", 0.1843, 0.3678, 0.961], ["O", 0.8604, 0.8582, 0.6683], ["O", 0.7195, 0.1236, 0.7221], ["O", 0.4573, 0.9683, 0.6279], ["O", 0.8145, 0.6871, 0.9642], ["Al", 0.5983, 0.4464, 0.8844], ["O", 0.2624, 0.802, 0.7691], ["O", 0.7654, 0.5608, 0.7713], ["Al", 0.4247, 0.4613, 0.6974], ["Al", 0.0474, 0.489, 0.7363], ["Al", 0.752, 0.3251, 0.8516], ["O", 0.9009, 0.8598, 0.9183], ["O", 0.2312, 0.6438, 0.8145], ["Al", 0.6311, 0.6864, 0.8458], ["O", 0.4981, 0.5419, 0.9623], ["O", 0.8853, 0.3277, 0.871], ["Al", 0.0158, 0.0591, 0.9117], ["Al", 0.6522, 0.2143, 0.7418], ["O", 0.3751, 0.5615, 0.913], ["Al", 0.8336, 0.4531, 0.7878], ["Al", 0.315, 0.6859, 0.6932], ["Al", 0.0131, 0.8598, 0.6481], ["O", 0.6616, 0.3153, 0.9601], ["O", 0.1564, 0.8576, 0.6255], ["O", 0.4891, 0.0925, 0.7565], ["Al", 0.3029, 0.9388, 0.6486], ["O", 0.5099, 0.5274, 0.8642], ["Al", 0.0394, 0.5918, 0.9376], ["O", 0.3702, 0.1334, 0.9638], ["Al", 0.0104, 0.3247, 0.9438], ["Al", 0.455, 0.1199, 0.8496], ["Al", 0.8535, 0.7297, 0.791], ["Al", 0.3113, 0.9703, 0.7516], ["Al", 0.1599, 0.304, 0.7319], ["O", 0.2538, 0.332, 0.7016], ["O", 0.6674, 0.3737, 0.7275], ["O", 0.1592, 0.347, 0.633], ["O", 0.4643, 0.9667, 0.8566], ["Ge", 0.6128, 0.4844, 0.7483], ["O", 0.0672, 0.4718, 0.9173], ["O", 0.6525, 0.3933, 0.6254], ["O", 0.7199, 0.2794, 0.7758], ["O", 0.3616, 0.6701, 0.6277], ["O", 0.8294, 0.4601, 0.8248], ["Ge", 0.3942, 0.6626, 0.8098], ["O", 0.5282, 0.7624, 0.8339], ["O", 0.0077, 0.5205, 0.7711], ["Al", 0.0331, 0.979, 0.7513], ["O", 0.8918, 0.8657, 0.7703], ["O", 0.7652, 0.0027, 0.9093], ["Ge", 0.5217, 0.1595, 0.9471], ["O", 0.7737, 0.5475, 0.8709], ["O", 0.9862, 0.6949, 0.8051], ["O", 0.3789, 0.1777, 0.6288], ["O", 0.0255, 0.9698, 0.9638], ["O", 0.6273, 0.9335, 0.6735], ["O", 0.1996, 0.9895, 0.6691], ["O", 0.0344, 0.1268, 0.7381], ["O", 0.1727, 0.0685, 0.9177], ["Al", 0.7977, 0.512, 0.7059], ["O", 0.4889, 0.3708, 0.7731], ["Ge", 0.5936, 0.9756, 0.8343], ["Al", 0.124, 0.6738, 0.7926], ["O", 0.7806, 0.9324, 0.7176], ["O", 0.6511, 0.8565, 0.6282], ["Al", 0.0112, 0.564, 0.6723], ["O", 0.0146, 0.8922, 0.7186], ["O", 0.5659, 0.024, 0.9588], ["O", 0.4038, 0.594, 0.6788], ["O", 0.193, 0.399, 0.8698], ["O", 0.2868, 0.0762, 0.8665], ["O", 0.4079, 0.3358, 0.899], ["Al", 0.7846, 0.9655, 0.6553], ["Al", 0.3292, 0.1466, 0.9011], ["Al", 0.5626, 0.1316, 0.7947], ["O", 0.9678, 0.5415, 0.7119], ["O", 0.8594, 0.1324, 0.6299], ["O", 0.4411, 0.4641, 0.6269], ["O", 0.1011, 0.9622, 0.8222], ["O", 0.816, 0.4738, 0.6714], ["O", 0.7557, 0.6803, 0.8226], ["Al", 0.7148, 0.0036, 0.9431], ["O", 0.1998, 0.0223, 0.7663], ["O", 0.5115, 0.391, 0.6772], ["Al", 0.0941, 0.9627, 0.8579], ["Al", 0.6671, 0.67, 0.9442], ["Al", 0.2788, 0.5179, 0.6498], ["O", 0.0236, 0.2279, 0.9146], ["O", 0.4079, 0.5126, 0.8122], ["O", 0.932, 0.1255, 0.6785]]}, "definitions": "The barrier for holes is the channel's valence edge less the insulator's, and that for electrons is the insulator's conduction edge less the channel's. By our own rule, the glass's valence edge passes over one filled level for every 20 anions, which in oxides usually puts it 0.2 to 0.7 eV under the highest, and with nitrogen can put it further. Its conduction edge passes over up to as many empty levels that are spread over fewer than ten atoms.", "run_times": ["r²SCAN and HSE06 on the channel's crystal (4 atoms): 11 s on 16 vCPUs (Intel Xeon).", "melt, quench and vibrations of the glass with PET-MAD, 6 runs (117 atoms): 2,836 to 7,201 s each on 4 vCPUs (AMD EPYC).", "r²SCAN relaxation of the glass in the DFT code, 6 runs (117 atoms): 116 to 403 s each on 16 vCPUs (AMD EPYC, Intel Xeon).", "levels of the glass in the DFT code, once with HSE06 and twice with dielectric-dependent PBE0, 6 runs (117 atoms): 180 to 620 s each on 16 vCPUs (AMD EPYC, Intel Xeon).", "melt and quench of the insulator on the channel with PET-MAD, 10 runs (307 atoms): 769 to 2,313 s each on 16 vCPUs (AMD EPYC, Intel Xeon).", "r²SCAN relaxation of the stack in the DFT code, 10 runs (397 atoms): 311 to 1,126 s each on 16 vCPUs (AMD EPYC, Intel Xeon)."]}